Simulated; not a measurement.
{"formula": "NaLiPaS3", "space_group": "P2_1/m", "property": "effective masses", "method": {"name": "r²SCAN without spin–orbit coupling or phonons, as the bare bands' conductivity masses, averaged over each edge's carriers at 300 K", "program": "The DFT code and BoltzTraP2 26.3.1"}, "notes": ["A carrier's mass is the harmonic mean over directions.", "The distance to the next band is the least at one k-point, among the states within 0.1 eV of the edge.", "The masses are averaged over magnetic domains.", "The moments are held in their order, which a real crystal may have lost at 300 K. Another order, even of nearly the same energy, can halve or double a heavy mass.", "Values are capped at 50 mₑ. A heavier mass is only rough, and the interpolation's noise can make it far too light.", "In reality an actinide's 5f bands are much changed by spin–orbit coupling and by correlation, which are left out, so the figures for any edge that is made of them are only a rough guide.", "The remaining notes are on the crystal's structure and ground state.", "Few compounds of Pa have been made, so a missing competing phase is likelier than usual.", "A partly filled 5f shell has several states in r²SCAN, and a calculation can end in one that is up to 0.1 eV per atom above the lowest, with another gap and another ranking of the magnetic orders.", "r²SCAN puts the filled 5f levels of protactinium too high and the empty ones too low, so the real gap may be much wider than r²SCAN's.", "With spin–orbit coupling a gap in r²SCAN is usually too narrow, so it needn't be nearer the real one than the gap without.", "r²SCAN can choose the wrong magnetic order, or give one to a crystal that really has none."], "caution": "Some of these results are doubtful; see the notes after them.", "values": {"electron_mass_mₑ": 18, "electron_masses_by_direction_mₑ": {"along a": 8.7, "along b": 25, "normal to the ab plane": "over 50"}, "electron_density_of_states_mass_mₑ": 9.4, "effective_density_of_conduction_states_at_300_K_per_cm3": 7.2e+20, "distance_to_the_next_conduction_band_of_its_spin_eV": 0.05, "hole_mass_mₑ": "over 50", "hole_masses_by_direction_mₑ": {"along b": "over 50", "at 9° from c": "over 50", "at 9° from the normal to the bc plane": "over 50"}, "hole_density_of_states_mass_mₑ": 23, "effective_density_of_valence_states_at_300_K_per_cm3": 2.8e+21, "distance_to_the_next_valence_band_of_its_spin_eV": 0.06}, "structure": {"cell": {"a": 6.94, "b": 4.089, "c": 9.585, "beta": 93.3}, "sites": [["Na", "2e", 0.0937, 0.25, 0.1812], ["Li", "2e", 0.8066, 0.25, 0.4704], ["Pa", "2e", 0.3998, 0.25, 0.8136], ["S", "2e", 0.0739, 0.25, 0.6616], ["S", "2e", 0.457, 0.25, 0.3312], ["S", "2e", 0.7269, 0.25, 0.008]], "relaxed_in": "r²SCAN", "starting_structure": "a calculated one from the Alexandria database"}, "ground_state": {"method": "r²SCAN", "program": "dft", "energy_above_hull_meV_per_atom": 30, "magnetic_order": "antiferromagnetic"}, "notes_on_the_results": {"notes": ["Electrons: 8.73 mₑ along a, 24.9 along b and 66 normal to the ab plane, with a harmonic mean of 17.7. Their density-of-states mass, with all bands and valleys, is 9.36 mₑ. At the edge's own wavevector, the next band of its spin lies 0.13 eV higher. Among the states within 0.1 eV of the edge, that vertical distance falls to about 0.05 eV.", "Holes: 200 mₑ along b, 330 at 9° from c and 720 at 9° from the normal to the bc plane, with a harmonic mean of 320. Their density-of-states mass, with all bands and valleys, is 23.1 mₑ. At the edge's own wavevector, the next band of its spin lies 0.06 eV lower. Among the states within 0.1 eV of the edge, that vertical distance is no smaller.", "The gap of these bands, 0.63 eV, is well under HSE06's, 2.08, so their edges may be other states than the real ones, or have other shapes.", "The magnetic cell is twice as large as the crystal's primitive cell. That folds the bands, so the next band can be the same one, brought from another wavevector.", "The remaining notes are on the crystal's structure and ground state.", "The crystal's relaxation moved far from the starting structure.", "The ground state's moments on protactinium are the spins alone, without the orbital moments that spin–orbit coupling brings. The real moments on protactinium, and their order, may be quite different, or they may vanish."], "on_the_method": {"known_error": "We have no test on magnets or on bands as narrow as its electrons' and holes', whose masses depend strongly on the functional, and whose real carriers often hop as small polarons."}}, "run_times": {"this_property": ["r²SCAN single point with band energies, 5 runs (24 atoms, 72 k-points, spin-polarised): from 37 s (bands at 52 k-points) to 3.3 min (bands at 320 k-points) on 16 vCPUs, summing to 9.2 min.", "BoltzTraP2, band interpolation and Boltzmann transport (24 atoms, 20 bands, 287 irreducible k-points): 5 s on 4 vCPUs (AMD EPYC).", "Together these used 2.5 vCPU-hours."]}}